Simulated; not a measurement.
{"formula": "KAgF3", "space_group": "Pnma", "property": "effective masses", "method": {"name": "r²SCAN without spin–orbit coupling or phonons, as the bare bands' conductivity masses, averaged over each edge's carriers at 300 K", "program": "The DFT code and BoltzTraP2 26.3.1", "known_error": "We have no test on magnets, whose masses depend strongly on the functional."}, "notes": ["A carrier's mass is the harmonic mean over directions.", "The distance to the next band is the least at one k-point, among the states within 0.1 eV of the edge.", "The moments are held in their order, which a real crystal may have lost at 300 K. Another order, even of nearly the same energy, can halve or double a heavy mass.", "Values are capped at 50 mₑ. A heavier mass is only rough, and the interpolation's noise can make it far too light.", "Coordinates of k are in the reciprocal axes of the conventional cell.", "The remaining notes are on the crystal's structure and ground state.", "r²SCAN can choose the wrong magnetic order, or give one to a crystal that really has none."], "caution": "Some of these results are doubtful; see the notes after them.", "structure": {"cell": {"a": 6.371, "b": 8.358, "c": 6.039}, "sites": [["K", "4c", 0.0553, 0.25, 0.5113], ["Ag", "4a", 0, 0, 0], ["F", "4c", -0.0166, 0.25, 0.067], ["F", "8d", 0.1869, 0.5347, 0.2785]], "relaxed_in": "r²SCAN", "starting_structure": "a measured one from the Crystallography Open Database"}, "values": {"electron_mass_mₑ": 0.99, "electron_masses_by_direction_mₑ": {"along b": 0.39, "along a": 4.0, "along c": 4.4}, "electron_density_of_states_mass_mₑ": 5.2, "effective_density_of_conduction_states_at_300_K_per_cm3": 3e+20, "conduction_bottom_at": "near k = (0.18, 0.5, 0.23)", "distance_to_the_next_conduction_band_of_its_spin_eV": 0.0, "hole_mass_mₑ": 1.4, "hole_masses_by_direction_mₑ": {"along a": 0.89, "along c": 1.1, "along b": "over 50"}, "hole_density_of_states_mass_mₑ": 2.5, "effective_density_of_valence_states_at_300_K_per_cm3": 9.8e+19, "valence_top_at": "Γ", "distance_to_the_next_valence_band_of_its_spin_eV": 0.54}, "ground_state": {"method": "r²SCAN", "program": "dft", "energy_above_hull_meV_per_atom": 0, "magnetic_order": "antiferromagnetic"}, "notes_on_the_results": {"notes": ["The conduction band comes within 0.02 eV of its bottom at a point near k = (0, 0.5, 0.33) too.", "Holes, whose edge lies at Γ: 0.89 mₑ along a, 1.06 along c and 100 along b, with a harmonic mean of 1.44. Their density-of-states mass, with all bands and valleys, is 2.48 mₑ. At the edge's own wavevector, the next band of its spin lies 0.71 eV lower. Among the states within 0.1 eV of the edge, that vertical distance falls to about 0.54 eV.", "HSE06 puts the conduction bottom at zone-boundary point k = (0, 0.5, 0), so the electrons' masses may differ from these.", "The gap of these bands, 0.29 eV, is well under HSE06's, 2.07, so their edges may be other states than the real ones, or have other shapes.", "The remaining notes are on the crystal's structure and ground state.", "The crystal's relaxation moved far from the starting structure.", "Without a U, the gap in r²SCAN of a compound with moments on an open d shell can be several times too narrow."]}, "run_times": {"this_property": ["r²SCAN single point with band energies, 7 runs (20 atoms, 120 k-points, spin-polarised): from 18 s (bands at 1 k-point) to 51 s (bands at 288 k-points) on 16 vCPUs (AMD EPYC), summing to 4.3 min.", "BoltzTraP2, band interpolation and Boltzmann transport (20 atoms, 8 bands, 770 irreducible k-points): 29 s on 4 vCPUs (Intel Xeon).", "Together these used 71 vCPU-minutes."]}}